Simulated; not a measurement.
{"material": "amorphous SiO₂/largely crystalline HfO₂ with an oxide layer of U, at 10.9×10¹⁴ cations/cm²", "family": "thinner and thicker dipole layers between amorphous silica and largely crystalline hafnia", "design": {"dopant": "U", "codopant": null, "share": 50, "cations": 12}, "added_cations_1e14_per_cm2": {"U": 10.88}, "method": "Learned potentials made this structure. NEP89 quenched the two films, and PET-MAD relaxed them, and then, with every mass set to 25 u, melted the middle of the stack at 5000 K, held it at 3200 K for 4.5 ps, cooled it to 1400 K in 9 ps and then to 100 K, and relaxed it. r²SCAN at 500 eV (PAW, Γ point, dipole correction) then relaxed it for up to 12 steps, towards 0.12 eV/Å. Atoms tagged 0 stayed where the potentials put them, and those tagged 2 moved as one body. The undoped stacks' and crystalline oxides' values were calculated beforehand in the DFT code, with the same PAW files. A threshold shift is the vacuum step of a blank, which is the same stack with a layer of HfO₂, less this stack's. The blank's layer has as many cations as this one. What HSE06 adds to the blank is taken from a blank with eight. No cell was tested for whether bonds still join the silica to the hafnia.", "check_against_measurements": "At this dose the method failed its check. With La, Al and Y, mean shifts from the blank were 0.37 V off, where predicting no shift gives 0.29, though the three came out in the measured order. From the stack with no layer, which wasn't the check's zero, they were 0.20 V off. The measured values were interpolated or scaled from other doses, and the other elements and quantities are unchecked at this one. No measured shift was compared for U.", "limits": "There is no silicon channel, gate metal or fixed charge, and the layer was put at the interface by hand. The potentials have no explicit long-range electrostatics. PET-MAD's energies favour large dipoles more than r²SCAN's do, so it probably exaggerates differences between layers. The slab's free faces can set its gap. The melt's height is fixed by an assumed volume for each oxide, which the added thickness mostly repeats.", "note": "This is one small glass. Its step scatters from glass to glass by 0.6 to 1.2 V, depending on the layer, so only the mean of many is a prediction. A state's shares are as the DFT code divides it among the atoms, and another division would give other shares.", "zero_of_the_shifts": "The blank only adds HfO₂ to HfO₂, which should shift nothing, yet its vacuum step lies 0.41 ± 0.05 V from that of the stack with no layer, for an unknown cause. So the zero of these shifts is unsure by about that much, and those from the blank were mostly more negative than the measured ones. This layer's mean shift is negative from the blank and positive from the stack with no layer, so the calculation doesn't show which way it moves a threshold.", "threshold_shift_of_all_cells_V": {"mean": -0.301, "standard_error": 0.068, "cells": 117, "mean_from_the_stack_with_no_layer": 0.096}, "r2SCAN": {"vacuum_step_hafnia_less_silica_eV": -0.783, "slab_gap_eV": 0.995, "highest_filled_state_shares": {"O": 0.95, "Si": 0.0, "Hf": 0.05, "U": 0.0}, "lowest_empty_state_shares": {"O": 0.12, "Si": 0.0, "Hf": 0.01, "U": 0.87}, "threshold_shift_V": -0.767, "largest_force_left_eV_per_angstrom": 0.396, "dopants": {"U": {"effective_coordination_number": 4.43, "oxygen_bond_angstrom": 2.009, "share_of_its_oxygens_on_Si": 0.2, "share_of_its_oxygens_on_Hf": 0.45}}, "Si_O_Si_bridges": 42, "oxygens_on_one_Si": 12, "O_O_bonds": 0}, "structure_from_the_learned_potentials": {"cell_angstrom": [10.5, 10.5, 33.0], "elements": "O Si Si O O O Si O O O O Si O Si Si O Si Si O O O Si Si O O O O O O O O O Si O O O Si Si O O O Si O O O O Si O Si O Si O O O O Si O O Si Si O O Si Si O O Si O Si O O O Hf O O Hf O O Hf O O O Hf Hf Hf O O Hf O O Hf O O Hf O O O Hf O O O O O O Hf Hf O O O O O O O O O O O Hf Hf O O O O O O Hf Hf O O Hf O O Hf Hf Hf O O O O Hf O Hf Hf Hf O O O O O U U O O O O U O O O O O O O O O O U U O U O O O O O O U O U U O O O U U O O U O O O O", "tags": "110111100111101011111011101101111001010000000011000001100111110010010000122122112221122122111222111111122111211212221221112122122211222221111221111111111111111111111111111111111111111111111111", "positions_angstrom": [[7.464, 1.119, 14.559], [1.443, 7.809, 9.535], [0.545, 3.571, 9.075], [3.75, 2.084, 16.636], [10.321, 4.364, 10.255], [7.256, 2.378, 12.253], [1.809, 1.17, 10.548], [4.433, 6.752, 5.488], [5.133, 9.379, 5.984], [8.278, 1.645, 9.978], [4.878, 5.507, 9.708], [10.07, 5.918, 10.512], [8.672, 9.209, 14.621], [8.955, 9.348, 7.125], [6.794, 9.342, 11.355], [5.259, 4.156, 5.544], [9.273, 7.843, 13.984], [7.271, 10.017, 14.422], [8.5, 7.586, 12.574], [3.197, 0.542, 9.777], [8.258, 4.886, 12.499], [8.358, 6.497, 8.378], [1.224, 7.523, 12.381], [6.437, 4.268, 17.124], [2.179, 1.388, 12.074], [4.256, 7.725, 7.926], [8.521, 6.308, 10.058], [8.907, 10.243, 17.944], [6.817, 6.023, 8.302], [5.506, 9.917, 10.577], [4.955, 5.249, 12.407], [0.134, 8.562, 19.688], [4.841, 0.544, 9.647], [9.848, 2.943, 8.101], [9.446, 10.3, 8.339], [9.989, 6.83, 17.6], [4.066, 5.213, 5.922], [6.766, 2.376, 13.815], [5.896, 3.523, 7.954], [5.955, 1.586, 6.029], [10.474, 4.151, 5.812], [6.244, 3.152, 6.409], [1.408, 8.662, 8.162], [2.59, 8.597, 5.921], [10.284, 9.016, 6.199], [8.441, 7.936, 7.699], [2.268, 1.443, 16.992], [1.586, 2.53, 9.671], [6.064, 0.06, 6.643], [7.864, 3.404, 6.222], [1.165, 8.214, 6.629], [2.559, 4.74, 5.475], [1.379, 4.453, 7.978], [5.556, 1.914, 10.193], [0.264, 0.483, 10.406], [1.242, 4.994, 6.426], [0.971, 6.608, 6.458], [2.637, 6.723, 9.627], [7.028, 2.435, 10.673], [9.216, 0.295, 9.88], [8.24, 9.681, 10.637], [6.993, 4.039, 10.213], [9.262, 3.897, 6.886], [3.867, 6.323, 8.715], [1.376, 8.469, 11.02], [5.434, 0.229, 8.142], [4.122, 8.143, 6.327], [0.155, 6.858, 9.321], [6.134, 4.733, 9.016], [9.126, 5.378, 7.528], [7.634, 10.082, 6.486], [3.843, 5.244, 7.521], [2.063, 1.793, 20.117], [5.632, 7.551, 25.709], [5.63, 10.274, 25.515], [7.336, 3.676, 20.671], [9.131, 7.55, 25.707], [7.383, 5.064, 27.47], [4.904, 3.168, 17.966], [2.116, 10.418, 20.865], [9.134, 10.274, 25.516], [0.38, 2.624, 27.52], [9.131, 3.772, 27.097], [9.591, 9.846, 23.43], [2.077, 7.451, 22.699], [3.88, 5.065, 27.47], [9.129, 2.3, 25.707], [2.234, 9.13, 19.284], [3.88, 7.873, 27.522], [7.381, 2.623, 27.525], [5.512, 5.262, 23.411], [4.198, 9.502, 19.22], [6.08, 8.576, 22.915], [9.132, 9.021, 27.099], [0.382, 7.873, 27.522], [0.382, 10.315, 27.472], [3.899, 2.079, 19.533], [10.441, 2.401, 22.396], [4.365, 7.561, 16.137], [3.499, 6.064, 23.76], [7.947, 5.894, 21.425], [8.741, 4.778, 19.272], [7.308, 1.108, 23.846], [0.38, 5.065, 27.47], [2.132, 3.771, 27.097], [5.403, 0.571, 19.859], [0.256, 1.056, 23.865], [4.638, 4.823, 15.398], [7.381, 10.314, 27.472], [4.321, 3.544, 23.583], [1.516, 1.466, 15.581], [9.133, 5.024, 25.513], [3.938, 1.143, 24.003], [2.132, 10.273, 25.515], [5.632, 5.025, 25.514], [5.632, 2.3, 25.71], [6.507, 3.819, 22.592], [5.632, 3.771, 27.097], [7.381, 6.436, 25.996], [5.092, 7.006, 19.053], [6.488, 9.593, 18.212], [0.466, 6.521, 23.879], [2.132, 2.299, 25.707], [9.463, 0.474, 21.716], [3.881, 2.624, 27.523], [3.881, 1.184, 25.998], [5.672, 1.828, 23.009], [7.382, 7.872, 27.524], [2.13, 5.024, 25.514], [2.131, 9.02, 27.098], [8.973, 6.523, 14.904], [3.42, 8.718, 23.169], [0.38, 6.435, 25.996], [5.632, 9.021, 27.099], [0.38, 1.185, 25.997], [2.131, 7.551, 25.706], [3.881, 10.315, 27.473], [7.064, 10.015, 20.704], [7.955, 7.85, 19.795], [2.494, 4.199, 23.452], [0.882, 9.1, 23.026], [7.38, 1.185, 25.998], [3.881, 6.436, 25.996], [2.788, 0.028, 22.886], [4.514, 0.495, 21.775], [0.314, 6.257, 11.877], [2.72, 7.005, 12.765], [2.248, 0.04, 17.821], [0.254, 0.907, 19.367], [9.021, 10.462, 19.718], [9.273, 5.647, 22.991], [7.356, 6.151, 23.893], [2.024, 2.261, 22.165], [0.457, 3.967, 23.494], [0.365, 8.119, 13.619], [7.034, 6.129, 12.112], [6.302, 6.473, 14.103], [8.539, 2.201, 19.706], [6.378, 1.967, 21.085], [2.308, 7.472, 17.96], [2.283, 6.257, 15.208], [8.93, 3.686, 22.098], [5.262, 6.342, 21.692], [6.115, 1.727, 18.392], [8.759, 8.211, 22.607], [0.766, 4.38, 16.528], [7.312, 5.396, 15.77], [6.898, 8.001, 21.454], [1.659, 2.504, 18.119], [5.418, 8.551, 17.209], [6.296, 7.749, 11.266], [3.576, 0.126, 14.269], [6.186, 9.481, 15.478], [7.029, 6.937, 16.87], [2.847, 4.895, 21.506], [0.034, 6.231, 21.464], [3.884, 5.768, 13.995], [3.445, 4.826, 18.276], [1.624, 5.868, 17.117], [3.095, 1.836, 14.076], [0.868, 5.33, 19.032], [2.679, 3.656, 13.828], [7.332, 3.731, 14.595], [3.999, 5.8, 20.06], [10.072, 3.171, 18.548], [5.17, 2.378, 13.794], [5.585, 4.318, 19.773], [9.791, 6.646, 19.503], [6.757, 9.801, 12.882], [9.128, 3.028, 17.032], [2.6, 7.516, 20.727], [0.457, 3.17, 20.382]]}, "structure_after_r2SCAN": {"cell_angstrom": [10.5, 10.5, 33.0], "elements": "O Si Si O O O Si O O O O Si O Si Si O Si Si O O O Si Si O O O O O O O O O Si O O O Si Si O O O Si O O O O Si O Si O Si O O O O Si O O Si Si O O Si Si O O Si O Si O O O Hf O O Hf O O Hf O O O Hf Hf Hf O O Hf O O Hf O O Hf O O O Hf O O O O O O Hf Hf O O O O O O O O O O O Hf Hf O O O O O O Hf Hf O O Hf O O Hf Hf Hf O O O O Hf O Hf Hf Hf O O O O O U U O O O O U O O O O O O O O O O U U O U O O O O O O U O U U O O O U U O O U O O O O", "tags": "110111100111101011111011101101111001010000000011000001100111110010010000122122112221122122111222111111122111211212221221112122122211222221111221111111111111111111111111111111111111111111111111", "positions_angstrom": [[7.594, 1.213, 14.511], [1.446, 7.81, 9.535], [0.545, 3.571, 9.075], [3.544, 2.537, 16.499], [10.315, 4.365, 10.25], [7.176, 2.482, 12.262], [1.809, 1.155, 10.54], [4.433, 6.752, 5.488], [5.133, 9.379, 5.984], [8.272, 1.625, 10.034], [4.878, 5.501, 9.713], [10.082, 5.919, 10.51], [8.746, 9.296, 14.551], [8.955, 9.348, 7.125], [6.819, 9.341, 11.282], [5.259, 4.156, 5.544], [9.3, 7.878, 13.997], [7.373, 10.124, 14.296], [8.51, 7.569, 12.605], [3.198, 0.543, 9.767], [8.374, 4.933, 12.45], [8.358, 6.497, 8.378], [1.265, 7.507, 12.383], [6.623, 4.594, 17.347], [2.194, 1.34, 12.072], [4.256, 7.725, 7.926], [8.531, 6.313, 10.061], [8.447, 10.898, 17.832], [6.817, 6.023, 8.302], [5.502, 9.906, 10.554], [4.986, 5.214, 12.475], [-0.072, 9.272, 19.596], [4.836, 0.543, 9.635], [9.848, 2.943, 8.101], [9.446, 10.3, 8.339], [10.08, 7.69, 17.452], [4.066, 5.213, 5.922], [6.758, 2.432, 13.839], [5.896, 3.523, 7.954], [5.955, 1.586, 6.029], [10.474, 4.151, 5.812], [6.244, 3.152, 6.409], [1.408, 8.662, 8.162], [2.59, 8.597, 5.921], [10.284, 9.016, 6.199], [8.441, 7.936, 7.699], [2.069, 1.99, 16.943], [1.573, 2.53, 9.695], [6.064, 0.06, 6.643], [7.864, 3.404, 6.222], [1.165, 8.214, 6.629], [2.559, 4.74, 5.475], [1.379, 4.453, 7.978], [5.555, 1.91, 10.191], [0.264, 0.473, 10.412], [1.242, 4.994, 6.426], [0.971, 6.608, 6.458], [2.635, 6.717, 9.623], [7.015, 2.443, 10.681], [9.223, 0.283, 9.874], [8.259, 9.62, 10.546], [7.008, 4.044, 10.205], [9.262, 3.897, 6.886], [3.867, 6.323, 8.715], [1.382, 8.469, 11.024], [5.434, 0.229, 8.142], [4.122, 8.143, 6.327], [0.163, 6.856, 9.321], [6.134, 4.733, 9.016], [9.126, 5.378, 7.528], [7.634, 10.082, 6.486], [3.843, 5.244, 7.521], [1.829, 2.412, 19.899], [5.384, 8.287, 25.584], [5.383, 11.011, 25.391], [7.068, 4.371, 20.508], [8.883, 8.287, 25.583], [7.135, 5.801, 27.346], [4.704, 3.78, 17.705], [1.752, 11.118, 20.827], [8.886, 11.01, 25.391], [0.133, 3.36, 27.396], [8.883, 4.508, 26.972], [9.108, 10.753, 23.29], [1.737, 8.299, 22.707], [3.632, 5.802, 27.346], [8.882, 3.036, 25.583], [2.167, 9.717, 19.401], [3.633, 8.61, 27.398], [7.133, 3.359, 27.401], [5.268, 5.97, 23.293], [4.074, 10.094, 19.517], [5.65, 9.339, 22.567], [8.885, 9.757, 26.974], [0.134, 8.609, 27.397], [0.134, 11.052, 27.348], [3.632, 2.878, 19.359], [10.231, 3.163, 22.203], [4.25, 7.644, 15.706], [3.223, 6.789, 23.578], [7.732, 6.681, 21.238], [8.61, 5.587, 19.063], [7.164, 1.705, 23.656], [0.132, 5.802, 27.346], [1.884, 4.507, 26.972], [5.068, 1.336, 19.823], [0.03, 1.82, 23.71], [4.828, 4.852, 15.626], [7.133, 11.05, 27.348], [4.088, 4.264, 23.506], [1.386, 1.701, 15.535], [8.885, 5.761, 25.388], [3.667, 1.866, 23.898], [1.884, 11.01, 25.391], [5.384, 5.761, 25.39], [5.384, 3.036, 25.585], [6.278, 4.53, 22.476], [5.384, 4.508, 26.973], [7.133, 7.172, 25.872], [4.864, 7.583, 18.96], [6.092, 9.851, 17.85], [0.138, 7.292, 23.795], [1.884, 3.036, 25.583], [9.216, 1.335, 21.521], [3.634, 3.36, 27.399], [3.633, 1.921, 25.874], [5.412, 2.535, 22.911], [7.134, 8.609, 27.4], [1.883, 5.761, 25.389], [1.884, 9.757, 26.973], [8.97, 6.634, 14.993], [3.061, 9.596, 23.063], [0.133, 7.171, 25.872], [5.384, 9.758, 26.974], [0.132, 1.921, 25.873], [1.883, 8.288, 25.581], [3.633, 11.051, 27.349], [6.774, 10.725, 20.425], [7.816, 8.612, 19.551], [2.266, 4.909, 23.352], [0.449, 9.869, 22.961], [7.133, 1.922, 25.874], [3.633, 7.172, 25.872], [2.301, 0.882, 22.889], [4.146, 1.438, 21.661], [0.331, 6.257, 11.873], [2.743, 7.01, 12.778], [2.124, 0.806, 18.071], [-0.097, 1.648, 19.053], [8.731, 11.199, 19.564], [9.025, 6.366, 22.841], [7.106, 6.907, 23.741], [1.773, 2.97, 22.037], [0.214, 4.738, 23.332], [0.403, 8.088, 13.643], [7.081, 6.113, 12.095], [6.33, 6.527, 14.074], [8.249, 2.99, 19.44], [6.209, 2.653, 21.001], [2.388, 8.244, 17.812], [2.37, 6.031, 15.155], [8.705, 4.447, 21.877], [5.075, 6.987, 21.528], [5.775, 2.239, 18.204], [8.32, 9.12, 22.387], [0.437, 5.214, 16.628], [7.223, 5.539, 15.762], [6.581, 8.709, 21.197], [1.42, 3.177, 17.892], [5.181, 8.742, 16.829], [6.344, 7.746, 11.242], [3.406, 0.138, 14.496], [6.186, 9.564, 15.219], [6.784, 7.169, 16.755], [2.734, 5.431, 21.318], [-0.206, 6.961, 21.422], [3.91, 5.697, 14.031], [3.188, 5.513, 18.053], [1.491, 6.648, 17.061], [3.052, 1.848, 14.065], [0.753, 6.227, 19.037], [2.832, 3.718, 13.708], [7.193, 3.84, 14.566], [3.747, 6.402, 19.941], [9.861, 3.889, 18.359], [5.168, 2.23, 13.92], [5.326, 4.953, 19.602], [9.575, 7.439, 19.367], [6.882, 9.93, 12.757], [9.029, 3.62, 16.782], [2.324, 8.131, 20.75], [0.289, 3.835, 20.204]]}, "run_times": ["melt and quench of 2 cells with the learned potential PET-MAD, 64 runs (192 atoms): 3,184 to 7,906 s each on 4 vCPUs (AMD EPYC, Intel Xeon).", "r²SCAN relaxation, 128 runs (192 atoms): 1,016 to 10,690 s each on 16 vCPUs (AMD EPYC, Intel Xeon).", "HSE06 single point, 4 runs (192 atoms): 844 to 1,442 s each on 16 vCPUs (AMD EPYC)."]}